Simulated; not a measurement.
{"formula": "Ba3MgNb2O9", "space_group": "P-3m1", "property": "the electronic and static permittivities, Born charges and optical vibrations at Γ", "method": {"name": "the dielectric response, starting from the crystal as relaxed in PBEsol", "program": "our DFT code", "run_in": "PBEsol", "as_run": ["Our DFT code calculated the response to a field and the vibrations at Γ by perturbation theory in PBEsol, for the relaxed crystal. The k-mesh may be coarse for the vibrations. It wasn't refined further, since a small error in their forces would change the static permittivity by under 4%."], "by_quantity": ["birefringence: PBEsol, of the electrons alone, at long wavelengths; in size", "refractive index: PBEsol, of the electrons alone, at long wavelengths"], "in_general": "Perturbation theory gives the electronic permittivity and, except in most magnets, the Born charges. Where it can't take the ground state's functional, another stands in. Harmonic vibrations give the ions' part. Against measurements, r²SCAN's electronic permittivity was typically 5% off (HSE06's 2%), at worst 31% high or 66% low, and the top frequency 3%. Across 120 crystals, r²SCAN's static permittivity was typically 4% off below 20, and 21% above. Our DFT code gives the electrons' response and force constants. A repeat uses VASP. Our own scripts take slopes where runs give only forces or Berry phases, impose symmetry and sum rules, find the modes, and apply Gonze and Lee's formulas."}, "caution": "Some of these results are doubtful; see the notes after them.", "values": {"electronic_permittivity": 4.93, "static_permittivity": 41.0, "refractive_index": 2.22, "birefringence": 0.038, "lowest_optical_vibration_at_Γ_in_cm⁻¹": 95, "highest_vibration_at_Γ_without_the_longitudinal_shift_in_cm⁻¹": 785, "highest_vibration_at_Γ_with_the_longitudinal_shift_in_cm⁻¹": 787}, "structure": {"cell": {"a": 5.751, "c": 7.059}, "sites": [["Ba", "1a", 0, 0, 0], ["Ba", "2d", "1/3", "2/3", 0.3333], ["Mg", "1b", 0, 0, 0.5], ["Nb", "2d", "1/3", "2/3", 0.8215], ["O", "3e", 0.5, 0, 0], ["O", "6i", 0.1712, 0.8288, 0.6743]], "relaxed_in": "PBEsol", "starting_structure": "a measured one from the Crystallography Open Database"}, "notes_on_the_results": {"notes": ["Our DFT code calculated the response to a field and the vibrations at Γ by perturbation theory in PBEsol, for the relaxed crystal. The k-mesh may be coarse for the vibrations. It wasn't refined further, since a small error in their forces would change the static permittivity by under 4%.", "Electronic permittivity ε∞, with the ions held: 4.98 in the plane of a and b and 4.82 along c, with a mean of 4.93. Well below the gap and above the vibrations, the mean gives a refractive index of 2.220, and the birefringence is 0.038, with the lower index for a field along c.", "Born charges in e, as means over directions: Ba1 +2.76 (principal values +2.03, +3.12 and +3.12), Ba2 +2.83 (principal values +2.66, +2.66 and +3.17), Mg +2.86, Nb +6.60, O1 −2.99 (principal values −5.26, −1.89 and −1.83), O2 −2.58 (principal values −3.66, −2.05 and −2.04).", "Static permittivity, with the ions free and the cell held: 46.7 in the plane of a and b and 29.6 along c, with a mean of 41.0. Of the 36.1 that the ions add to the mean, 13.3 comes from the vibration at 129 cm⁻¹ (kinetic energy 44% O, 43% Ba and 12% Nb), 10.9 from that at 199 cm⁻¹ (55% O and 40% Nb) and 3.44 from that at 132 cm⁻¹ (45% Ba, 32% O and 21% Nb). The lowest vibration that adds 0.1 or more is at 95 cm⁻¹ (95% Ba), and adds 0.93. The polar vibrations' mean frequency, weighted by what each adds and taken over inverse squares, is 156 cm⁻¹.", "Optical vibrations at Γ, without the longitudinal shift, run from 95 to 785 cm⁻¹, and number 42. The lowest one's kinetic energy is 95% Ba, and the highest one's 99% O. With the field that a long polar wave brings, the highest frequency in any direction is 787 cm⁻¹."]}, "run_times": {"this_calculation": ["Our DFT code, PBEsol DFPT Γ-point phonons, permittivity and Born charges with their ground state (15 atoms, 4×4×4 k-mesh, 4×4×4 k-mesh for the density and further k-points of its own for the field's response): 34 s on 16 vCPUs (Intel Xeon)."]}}